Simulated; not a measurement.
{"formula": "FePd", "space_group": "P4/mmm", "property": "a calculation that gave no result", "of": {"calculation": "a search for hops in a learned potential", "settings": {"ion": "Fe", "by": "interstitial"}}, "method": {"name": "a search for hops in a learned potential, for the crystal as relaxed in r²SCAN", "program": "UPET 0.3.1, and the DFT code"}, "notes": ["The remaining notes are on the crystal's structure and ground state.", "r²SCAN puts the magnetic metals Cr, Fe and Co too low in energy beside many of their compounds, so one that has been made can seem unstable, most of all where that element is among its competing phases.", "r²SCAN can give a metal moments that are too large, or that the real one lacks, and can choose the wrong order."], "structure": {"cell": {"a": 2.706, "c": 3.738}, "sites": [["Fe", "1a", 0, 0, 0], ["Pd", "1d", 0.5, 0.5, 0.5]], "relaxed_in": "r²SCAN", "starting_structure": "a calculated one from the Materials Project"}, "ground_state": {"method": "r²SCAN", "program": "dft", "energy_above_hull_meV_per_atom": 3, "magnetic_order": "ferromagnetic"}, "notes_on_the_results": {"notes": ["No barrier is given for interstitial Fe, since the search in the learned potential failed to reach the saddle of a hop that may decide the barrier. So DFT had no sound path to calculate. The search ran in the learned potential PET-OMat, in a supercell of 64 atoms that repeats every 10.7 Å, with the crystal's lattice held. The interstitial and its saddles were then relaxed again in a cell of 256 atoms (15.3 Å), whose energies are given. The interstitial is a pair of Fe atoms 2.13 Å apart that share one Fe site. Energies are counted from the interstitial's lowest form. The lowest hops are one in which 3 atoms move together, by 1.01, 0.93 and 0.93 Å, with its saddle at 0.13 eV; one in which 3 atoms move together, by 1.70, 1.20 and 0.93 Å, at 0.13 eV; one in which 4 atoms move together, by 4.26, 2.04, 0.93 and 0.93 Å, at 0.27 eV (2.06 in the smaller cell); one in which 4 atoms move together, by 2.04, 2.04, 0.93 and 0.93 Å, at 0.80 eV; one in which 3 atoms move together, by 1.93, 1.20 and 0.93 Å, at 0.80 eV. Of 30 candidate hops, 10 were followed to a saddle. As the potential relaxes them, without DFT, the hops that it followed to a saddle cross the crystal in the ab plane at 0.13 eV, which is at best an upper limit. That figure doesn't count as a value. Halfway along, and roughly relaxed by the potential in the smaller cell, one hop whose saddle wasn't reached lies at 0.14 eV. The search broke down there, so that is no result. Every barrier, place, length and energy here, but the perfect crystal's, comes from structures that the learned potential relaxed and DFT didn't. Fixed settings of the search for hops, unless a run says otherwise: BFGS relaxes the defect's forms to 0.015 eV/Å or for 150 steps, whichever comes first. A band starts with 5 to 9 images between its ends, and has springs of 1 eV/Å² and the improved tangent. FIRE moves it to 0.3 eV/Å or for 25 steps, and then, with its top image climbing and looser limits for the others, to 0.04 eV/Å or for 80 steps. A band that passes a resting place is split there. A top image that hasn't settled is then moved on its own, by BFGS. A hop is given up if its ends relax to other places, if over 0.12 eV/Å is left on its top image, or if an atom jumps over 2.2 Å between images. In a larger cell BFGS relaxes each form and saddle to 0.01 eV/Å or for 110 steps, with a saddle kept from moving along its band. Any band still running 120 minutes into the search is stopped, and so is any relaxation at 180 minutes. Within one search, any second potential only recalculates the energies, with no atom moved, and its figures aren't given here.", "In hindsight, the atoms don't move in step in the hops whose moves are 1.01, 0.93 and 0.93 Å; and 4.26, 2.04, 0.93 and 0.93 Å; and 2.04, 2.04, 0.93 and 0.93 Å, though they're said to move together. At the top of each path, at least one of them has under a third of the fastest one's pace, for the length of its move."]}, "run_times": {"this_calculation": ["The learned potential PET-OMat, relaxations and nudged elastic bands for an interstitial's hops (65 atoms, at least 10 paths, minima and saddles relaxed again with 257 atoms): 70 min on 16 vCPUs (AMD EPYC)."]}}